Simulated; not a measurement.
{"formula": "Ba3Au3Sn", "space_group": "C2/m", "property": "electric field gradients and quadrupole couplings", "method": {"name": "r²SCAN", "program": "dft", "known_error": "These runs use's own PAW data, which differ from the ground state's."}, "notes": ["The gradients are for atoms at rest. Vzz is the tensor's principal value of largest size. A coupling is the size of eQVzz/h, for the isotope's tabulated quadrupole moment Q (Stone, IAEA, INDC(NDS)-0833, 2021). A site's number counts its element's sites in the structure's order.", "Spin–orbit coupling is left out, which can move the gradients at and beside Au and Sn. In our tests it moved some heavy elements' by next to nothing, and Bi's in Bi₂Se₃ by over half."], "caution": "Some of these results are doubtful; see the notes after them.", "values": {"sites": {"Ba1": {"Vzz_1e21_V_per_m2": -5.73, "asymmetry": 0.42, "isotope": "137Ba", "quadrupole_coupling_size_MHz": 32.7, "highest_NQR_line_MHz": 16.8}, "Ba2": {"Vzz_1e21_V_per_m2": 3.84, "asymmetry": 0.75, "isotope": "137Ba", "quadrupole_coupling_size_MHz": 21.9, "highest_NQR_line_MHz": 11.9}, "Ba3": {"Vzz_1e21_V_per_m2": -4.69, "asymmetry": 0.83, "isotope": "137Ba", "quadrupole_coupling_size_MHz": 26.8, "highest_NQR_line_MHz": 14.8}, "Au1": {"Vzz_1e21_V_per_m2": 14.2, "asymmetry": 0.17, "Vzz_axis": "along c", "isotope": "197Au", "quadrupole_coupling_size_MHz": 188, "highest_NQR_line_MHz": 94.6}, "Au2": {"Vzz_1e21_V_per_m2": 14.8, "asymmetry": 0.33, "Vzz_axis": "along b", "isotope": "197Au", "quadrupole_coupling_size_MHz": 196, "highest_NQR_line_MHz": 99.7}, "Au3": {"Vzz_1e21_V_per_m2": 10.9, "asymmetry": 0.66, "Vzz_axis": "along b", "isotope": "197Au", "quadrupole_coupling_size_MHz": 145, "highest_NQR_line_MHz": 77.5}, "Sn": {"Vzz_1e21_V_per_m2": 12.3, "asymmetry": 0.95}}}, "structure": {"cell": {"a": 12.459, "b": 4.605, "c": 16.674, "beta": 107.92}, "sites": [["Ba", "4i", 0.0198, 0, 0.3807], ["Ba", "4i", 0.1061, 0, 0.9252], ["Ba", "4i", 0.2296, 0, 0.2338], ["Au", "4i", 0.3732, 0, 0.4625], ["Au", "4i", 0.3918, 0, 0.9224], ["Au", "4i", 0.4899, 0, 0.7788], ["Sn", "4i", 0.2517, 0, 0.5846]], "relaxed_in": "r²SCAN", "starting_structure": "a calculated one from the Alexandria database"}, "ground_state": {"method": "r²SCAN", "program": "dft", "energy_above_hull_meV_per_atom": 74, "magnetic_order": "none"}, "notes_on_the_results": {"notes": ["By Löwdin's projections in the DFT code, Au1's d orbitals hold 9.63 electrons, and dxy + dx²−y² − (dxz + dyz)/2 − dz² is 0.00, with z along the axis of Vzz; Au2's d orbitals hold 9.73 electrons, and dxy + dx²−y² − (dxz + dyz)/2 − dz² is 0.00, with z along the axis of Vzz; Au3's d orbitals hold 9.73 electrons, and dxy + dx²−y² − (dxz + dyz)/2 − dz² is +0.01, with z along the axis of Vzz. These counts move charge from anions to cations, so they compare only between sites with like neighbours, and to about 0.03 electron. A positive imbalance makes Vzz more positive, but uneven p orbitals, which aren't counted, often outweigh it.", "The gradient at Au1, Au2 and Au3 is less sure than the known error says. Those of linear gold(I) were 11 to 38% too small, and those of square-planar gold(III) up to 1.9 mm/s off, most of all where the measured one is near zero.", "At Ba1, Ba2, Ba3 and Sn, a coarser mesh of k-points may change the gradient by up to a quarter, or by 0.04 × 10²¹ V/m² where it is small.", "Where the asymmetry is near 1, Vzz's sign and axis say little."]}, "run_times": {"this_property": ["r²SCAN single point with electric field gradients (14 atoms, 432 k-points): 27 s on 16 vCPUs (Intel Xeon).", "r²SCAN single point with electric field gradients on a coarser k-mesh as a check (14 atoms, 225 k-points): 62 s on 4 vCPUs (Intel Xeon).", "r²SCAN single point (14 atoms, 225 k-points): 37 s on 16 vCPUs (AMD EPYC).", "Together these used 21 vCPU-minutes."]}}